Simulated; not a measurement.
{"formula": "ScSbSe3", "space_group": "P2_1/m", "property": "orbital make-up of the electronic states", "method": {"name": "r²SCAN+rVV10, with Löwdin's projections of the states", "program": "our DFT code", "known_error": "In our tests on 61 crystals, our DFT code and VASP agreed within 0.05 eV on a centre and 1 point on a share nine times in ten, but another choice of orbitals often changes a share by 10 to 60% of itself, and typically moves a centre by 0.1 eV, or by 0.3 for an early metal's d and 0.7 for a metal's p."}, "notes": ["Our DFT code projects the states on free atoms' orbitals, made orthogonal by Löwdin's method, and our own script averages over energy, so counts and shares are approximate.", "A shell's centre is the mean energy of the middle 80% of its filled states, over all its element's atoms, and its marks are the means around their 10% and 90% points. Its count includes its share of the bonds, so a formally empty shell has one too.", "Energies are from the valence-band top, and states are counted down to −17 eV. A shell may have gaps between its marks, so its centre is a mean and needn't be a level. Weight in a distant band can pull a mark far out, and the centre too.", "The shares of the highest filled and the lowest empty state are means over any states that are degenerate with them. Those within 0.3 eV can differ, since a flatter band nearby can outweigh that state.", "The rest of the states lies in shells that aren't named, such as most elements' outer s, or in no orbital, as between the atoms. Most metals' empty p shells aren't projected on, so their neighbours' counts and shares take in part of that weight.", "The d shell of Sc is wide enough to take in part of the neighbours' states, so its weight in the filled states can be too high.", "These states are calculated without spin–orbit coupling, which would split Sb 5p and Se 4p.", "The remaining notes are on the crystal's structure and ground state.", "Without spin–orbit coupling, a narrow gap in r²SCAN+rVV10 of a compound of Sb, Te, Hg or Tl can be too wide as well as too narrow."], "values": {"filled_shells": {"Sc 3d": {"electrons_per_atom": 1.6, "centre_eV": null, "lower_mark_eV": null, "upper_mark_eV": -1.4}, "Sb 5s": {"electrons_per_atom": 1.9, "centre_eV": -8.79, "lower_mark_eV": -13.8, "upper_mark_eV": -1.5}, "Sb 5p": {"electrons_per_atom": 2.5, "centre_eV": null, "lower_mark_eV": null, "upper_mark_eV": -2.2}, "Se 4p": {"electrons_per_atom": 4.6, "centre_eV": -3.02, "lower_mark_eV": -5.3, "upper_mark_eV": -1.4}}, "shares_within_0.3_eV_of_the_valence_band_top_percent": {"Se 4p": 68, "Sb 5s": 17, "Sc 3d": 8, "Sb 5p": 5, "the rest": 3}, "shares_within_0.3_eV_of_the_conduction_band_bottom_percent": {"Sc 3d": 62, "Sb 5p": 19, "Se 4p": 8, "Sb 5s": 1, "the rest": 9}, "shares_of_the_highest_filled_state_percent": {"Se 4p": 71, "Sb 5s": 18, "Sc 3d": 5, "Sb 5p": 4, "the rest": 3}, "shares_of_the_lowest_empty_state_percent": {"Sc 3d": 53, "Sb 5p": 29, "Se 4p": 7, "Sb 5s": 1, "the rest": 11}}, "structure": {"cell": {"a": 7.007, "b": 3.888, "c": 9.657, "beta": 89.95}, "sites": [["Sc", "2e", 0.0687, 0.25, 0.3262], ["Sb", "2e", 0.4195, 0.25, 0.7017], ["Se", "2e", 0.0876, 0.25, 0.8322], ["Se", "2e", 0.3969, 0.25, 0.1588], ["Se", "2e", 0.7771, 0.25, 0.5095]], "relaxed_in": "r²SCAN+rVV10", "starting_structure": "a calculated one from the Alexandria database"}, "ground_state": {"method": "r²SCAN+rVV10", "program": "our DFT code", "energy_above_hull_meV_per_atom": 27, "magnetic_order": "none"}, "notes_on_the_results": {"notes": ["Part of Sc 3d lies far down, among the s bands, which pull its lower mark down to −9.3 eV, and can pull its centre too, which comes out at −3.01 eV, so neither is given as a value.", "Part of Sb 5p lies far down, among the s bands, which pull its lower mark down to −11.9 eV, and can pull its centre too, which comes out at −4.85 eV, so neither is given as a value."]}, "run_times": {"this_property": ["Our DFT code, r²SCAN+rVV10 single point with density of states (10 atoms, 96 k-points, 672-point k-mesh for the density of states): 42 s on 16 vCPUs (Intel Xeon)."]}}